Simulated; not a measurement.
{"formula": "Na3Pb2PaSe6", "space_group": "C2/m", "property": "refractive index and optical absorption", "method": {"name": "r²SCAN+rVV10 by independent particles, moved to HSE06's gap, without excitons, local fields, phonons or spin–orbit coupling", "program": "dft", "known_error": "In our tests on 54 crystals with direct gaps over 1.2 eV, it missed the refractive index measured below the gap by 3% on average, while Abbe numbers were about a quarter too high, and absorption near the edge was often only half the measured."}, "notes": ["If p, d or f levels of Pb and Pa form a band edge, spin–orbit coupling mixes them, which can brighten a weak or forbidden transition, though not one that parity forbids, and can shrink the spread between polarisations. r²SCAN+rVV10 misplaces the f levels of Pa, so the transitions from or to them are unreliable.", "The onsets share the error of HSE06's gap. In our three tests on gaps that end in an empty f level, HSE06 without spin–orbit coupling lay 0 to 1.1 eV above the measured optical gap.", "Coordinates of k are in the reciprocal axes of the conventional cell.", "The remaining notes are on the crystal's structure and ground state.", "Few compounds of Pa have been made, so a missing competing phase is likelier than usual.", "Without spin–orbit coupling, the gap in r²SCAN+rVV10 of a compound of Pb, Bi or Po can be far wider than the real one, as it is in PbTe and Bi₂Te₃.", "With spin–orbit coupling a gap in r²SCAN+rVV10 is usually too narrow, so it needn't be nearer the real one than the gap without."], "caution": "Some of these results are doubtful; see the notes after them.", "structure": {"cell": {"a": 7.422, "b": 12.858, "c": 7.206, "beta": 110.29}, "sites": [["Na", "2a", 0, 0, 0], ["Na", "4g", 0, 0.3254, 0], ["Pb", "4h", 0, 0.1653, 0.5], ["Pa", "2d", 0, 0.5, 0.5], ["Se", "4i", 0.2739, 0, 0.7377], ["Se", "8j", 0.234, 0.3462, 0.7405]], "relaxed_in": "r²SCAN+rVV10", "starting_structure": "a calculated one from the Alexandria database"}, "values": {"refractive_index_at_long_wavelengths": 2.62, "electronic_permittivity": 6.86, "refractive_index_at_589_nm": 2.86, "refractive_index_at_589_nm_by_polarisation": {"perpendicular to the ab plane": 2.63, "along b": 2.97, "along a": 2.98}, "birefringence_at_long_wavelengths": 0.245, "birefringence_at_589_nm": 0.352, "abbe_number": null, "onset_of_direct_absorption_at_1_per_μm_eV": 2.66, "onset_above_band_gap_eV": 0.43, "onset_of_direct_absorption_at_10_per_μm_eV": 3.02, "direct_absorption_at_589_nm_per_μm": 0, "efficiency_of_an_ideal_solar_cell_0.5_μm_thick_by_direct_absorption_percent": 9.0}, "ground_state": {"method": "r²SCAN+rVV10", "program": "dft", "energy_above_hull_meV_per_atom": 0, "magnetic_order": "none"}, "notes_on_the_results": {"notes": ["Every transition is moved up by 0.80 eV, which makes the least direct gap 2.27 eV, as in HSE06. The band gap in HSE06 is 2.23 eV, and without phonons nothing is absorbed between the two.", "The transition across r²SCAN+rVV10's least direct gap, at the zone-boundary point k = (0, 1, 0), is forbidden or nearly so: its Kane energy 2|p|²/m is under 0.01 eV. The first transition at that point whose mean Kane energy is 1 eV or more lies 1.84 eV higher.", "Direct absorption that is under 1 per μm, but can still matter in a thick piece, begins at the least direct gap of 2.27 eV.", "Some polarisation reaches 1 per μm at 2.63 eV, and at 2.76 eV all of them do, a spread of 0.13 eV. The first polarisation lies nearly perpendicular to the bc plane and the last nearly perpendicular to the ab plane, 72° apart.", "Up to 9 eV, the mean ε₂, smoothed by 0.1 eV, has peaks of 4.7 at 3.3 eV, 14 at 5.3 eV and 5.6 at 7.9 eV.", "The mean index rises by 0.2713 from 656 to 486 nm, for an Abbe number of 6.9, which doesn't count, since the crystal absorbs at or near those wavelengths.", "Sunlight (AM1.5G) offers 10.2 mA/cm² above the band gap of 2.23 eV, of which a film 500 nm thick on a mirror, with no reflection at its front, absorbs 5.1. With only the radiative loss of a perfect absorber with that gap, a film's efficiency would be 9.0%.", "Spin–orbit coupling, which is left out, narrows the least direct gap by 0.15 eV, and may move the onsets by as much."]}, "run_times": {"this_property": ["HSE06 single point with band energies (12 atoms, 60 k-points, bands at 6 k-points): 4.3 min on 16 vCPUs (Intel Xeon).", "r²SCAN+rVV10 single point with independent-particle optics (12 atoms, 60 k-points, 30-point k-mesh for the optics, 153 bands, k·p interpolation between the k-points): 3.1 min on 4 vCPUs (Intel Xeon).", "r²SCAN+rVV10 single point with independent-particle optics (12 atoms, 60 k-points, 1 k-point for the optics, 31 empty bands): 69 s on 4 vCPUs (Intel Xeon).", "Together these used 85 vCPU-minutes."]}}